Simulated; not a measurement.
{"formula": "TiAg", "space_group": "P4/nmm", "property": "Bader charges", "method": {"name": "r²SCAN, with Bader's analysis of the density", "program": "our DFT code", "known_error": "In our tests on over 100 crystals, our DFT code's and VASP's mean charges of an element differed by 0.01 e in the median, and by about 0.3 e at most, in perchlorates, where our DFT code's match a calculation with all the electrons."}, "notes": ["A Bader charge is not an oxidation state: in a salt it's usually smaller, and in an alloy it also counts how the atoms share the space.", "Our own script averages the atoms' charges, and gives any maximum of the density on a bond between two like atoms of a non-metal or metalloid to those atoms.", "Electrons between the atoms, as in an electride, count as an atom's unless the density has a maximum there.", "The remaining notes are on the crystal's structure and ground state.", "A crystal with this formula and space group has been made, but this one began from another, predicted structure, and needn't have the same arrangement of atoms."], "caution": "The crystal's structure or ground state is in some doubt; see the notes after the results.", "structure": {"origin_choice": 2, "cell": {"a": 3.251, "c": 6.387}, "sites": [["Ti", "2c", 0.25, 0.25, 0.1271], ["Ag", "2c", 0.25, 0.25, 0.6283]], "relaxed_in": "r²SCAN", "starting_structure": "a calculated one from the Alexandria database"}, "values": {"mean_charges_e": {"Ti": 0.76, "Ag": -0.74}, "mean_basin_volumes_Å3": {"Ti": 13.8, "Ag": 19.9}, "electrons_outside_the_atoms_per_formula_unit": 0.02}, "ground_state": {"method": "r²SCAN", "program": "our DFT code", "energy_above_hull_meV_per_atom": 24, "magnetic_order": "antiferromagnetic", "kind_of_order_is_decided_in_this_method": false}, "notes_on_the_results": {"notes": ["The density has maxima away from the nuclei, whose 0.02 electrons per formula unit belong to no atom.", "The remaining notes are on the crystal's structure and ground state.", "The crystal lies 24 meV per atom above another structure of this formula, one from the Materials Project in space group P4/nmm too, with much the same sites.", "The magnetic order is undecided, since the lowest states are too close to rank with confidence. Only some starts reach its moments, and DFT often gives such a metal moments that the real one lacks, so this one's may not be real."]}, "run_times": {"this_property": ["Our DFT code, r²SCAN single point with Bader charges (8 atoms, 1,600 k-points, spin-polarised): 45 s on 16 vCPUs (AMD EPYC)."]}}